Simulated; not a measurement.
{"formula": "Sc6NiRh5", "space_group": "Immm", "property": "relaxed structure and formation energy", "method": {"name": "r²SCAN", "program": "dft", "known_error": "On alloys and other crystals with few anions or none in our tests, it missed measured formation enthalpies by 0.05 eV per atom and volumes by 1.5% on average. Its competing phases and elements may have used any of our builds. Put on one zero, their energies agreed within 0.13 meV per atom in nine of ten, but about one magnetic run in fifty ended in another state."}, "notes": ["A learned potential took the relaxation's first steps, and DFT finished it. No distortion of lower symmetry was looked for, except any that an order of spins or orbitals brings, so the crystal may be unstable against one.", "The hull is built from a list of measured and predicted phases of these elements, in the same method. Most of those were relaxed by a learned potential and then loosely by DFT, which in a few left the potential's cell as it was.", "In our tests the cohesive energies of 22 transition metals missed by 0.4 eV per atom on average, and a compound carries its elements' errors in proportion.", "The states at the Fermi level are averaged over about 0.1 eV.", "A label such as Sc1 counts that element's sites, in the structure's order.", "The formation energy is relative to hcp Sc (ferromagnetic in r²SCAN, unlike the real metal; the moments lower that metal by about 40 meV per Sc atom), ferromagnetic fcc Ni and fcc Rh.", "Our list of phases has no other structure of this formula, so none was compared."], "values": {"formation_energy_eV_per_atom": -0.961, "energy_above_hull_meV_per_atom": 12, "cohesive_energy_eV_per_atom": 5.63, "band_gap_eV": 0.0, "states_at_fermi_level_per_eV_per_atom": 0.5, "unenhanced_sommerfeld_coefficient_mJ_per_K2_per_mol_of_atoms": 1.17, "density_g_per_cm3": 7.11, "volume_Å3_per_atom": 16.42, "magnetic_order": "none", "dimensions_of_bonding": 3, "is_polar": false, "nearest_neighbours_Å": {"Sc–Ni": 2.76, "Sc–Rh": 2.76}, "neighbours": {"Sc1": "6 Rh (2 at 2.76 and 4 at 2.78 Å), 2 Ni at 2.77 Å and 6 Sc (1 at 3.17, 4 at 3.20 and 1 at 3.22 Å)", "Sc2": "1 Ni at 2.76 Å, 7 Rh (3 at 2.77, 3 at 2.78 and 1 at 2.79 Å) and 6 Sc at 3.19 to 3.22 Å", "Ni": "8 Sc (4 at 2.76 and 4 at 2.77 Å) and 6 Rh at 3.20 Å", "Rh1": "8 Sc (4 at 2.77 and 4 at 2.78 Å), 2 Ni at 3.20 Å and 4 Rh at 3.20 Å", "Rh2": "8 Sc (2 at 2.76, 4 at 2.77 and 2 at 2.79 Å), 4 Rh (2 at 3.20 and 2 at 3.21 Å) and 2 Ni at 3.20 Å", "Rh3": "8 Sc at 2.78 Å and 6 Rh (4 at 3.20 and 2 at 3.21 Å)"}, "lowest_mixture_of_other_formulas": [{"formula": "ScRh", "space_group": "Pm-3m", "share_of_atoms": 0.833, "formation_energy_eV_per_atom": -1.075, "structure_is_from": "the Materials Project"}, {"formula": "ScNi", "space_group": "Pm-3m", "share_of_atoms": 0.167, "formation_energy_eV_per_atom": -0.466, "structure_is_from": "the Materials Project"}], "energy_above_that_mixture_meV_per_atom": 12}, "structure": {"cell": {"a": 4.531, "b": 6.397, "c": 13.593}, "sites": [["Sc", "4g", 0, 0.2481, 0], ["Sc", "8l", 0, 0.251, 0.3342], ["Ni", "2b", 0, 0.5, 0.5], ["Rh", "2c", 0.5, 0.5, 0], ["Rh", "4i", 0, 0, 0.1665], ["Rh", "4j", 0.5, 0, 0.3337]], "relaxed_in": "r²SCAN", "before_relaxation": {"source": "a calculated one from the Alexandria database", "space_group": "Immm", "cell": {"a": 4.567, "b": 6.455, "c": 13.672}, "sites": [["Sc", "4g", 0, 0.2482, 0], ["Sc", "8l", 0, 0.251, 0.3343], ["Ni", "2b", 0, 0.5, 0.5], ["Rh", "2c", 0.5, 0.5, 0], ["Rh", "4i", 0, 0, 0.1665], ["Rh", "4j", 0.5, 0, 0.3337]]}}, "notes_on_the_results": {"notes": ["The relaxed crystal is itself among the listed phases, one from Alexandria.", "No state is clearly lower than this one, of those found from seven collinear starts."]}, "run_times": {"relaxation_and_ground_state": ["The learned potential PET-OMat, first guess at the structure, which DFT may not use (12 atoms): 11 s on 4 vCPUs (AMD EPYC).", "r²SCAN single point, 8 runs (12 atoms): from 13 s (160 k-points, light settings) to 35 s (160 k-points, spin-polarised, light settings) on 4 vCPUs (AMD EPYC), summing to 3.0 min.", "r²SCAN single point, 8 runs: from 15 s (12 atoms, 480 k-points) to 2.6 min (24 atoms, 120 k-points, spin-polarised, light settings) on 16 vCPUs, summing to 9.6 min.", "r²SCAN relaxation, 4 runs: from 12 s (12 atoms, 192 k-points, 5 steps) to 52 s (24 atoms, 288 k-points, 4 steps) on 16 vCPUs (AMD EPYC), summing to 98 s.", "r²SCAN single point with band energies (12 atoms, 240 k-points, bands at 220 k-points): 15 s on 16 vCPUs (AMD EPYC).", "Together these used 3.3 vCPU-hours."]}}